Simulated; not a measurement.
{"formula": "K2SrThSe4", "space_group": "P2/m", "property": "Bader charges", "method": {"name": "r²SCAN+rVV10, with Bader's analysis of the density", "program": "our DFT code", "known_error": "In our tests on over 100 crystals, our DFT code's and VASP's mean charges of an element differed by 0.01 e in the median, and by about 0.3 e at most, in perchlorates, where our DFT code's match a calculation with all the electrons."}, "notes": ["A Bader charge is not an oxidation state: in a salt it's usually smaller, and in an alloy it also counts how the atoms share the space.", "Our own script averages the atoms' charges, and gives any maximum of the density on a bond between two like atoms of a non-metal or metalloid to those atoms.", "The values leave out spin–orbit coupling.", "The remaining notes are on the crystal's structure and ground state.", "The gap in r²SCAN+rVV10 is typically 20 to 30% too narrow, by our tests."], "structure": {"cell": {"a": 7.622, "b": 4.398, "c": 7.946, "beta": 108.4}, "sites": [["K", "1a", 0, 0, 0], ["K", "1e", 0.5, 0.5, 0], ["Sr", "1f", 0, 0.5, 0.5], ["Th", "1g", 0.5, 0, 0.5], ["Se", "2m", 0.2583, 0, 0.7158], ["Se", "2n", 0.2768, 0.5, 0.2862]], "relaxed_in": "r²SCAN+rVV10", "starting_structure": "a calculated one from the Alexandria database"}, "values": {"mean_charges_e": {"K": 0.8, "Sr": 1.5, "Th": 2.26, "Se": -1.34}, "mean_basin_volumes_Å3": {"K": 21.9, "Sr": 19.4, "Th": 22.5, "Se": 41.8}}, "ground_state": {"method": "r²SCAN+rVV10", "program": "our DFT code", "energy_above_hull_meV_per_atom": 10, "magnetic_order": "none"}, "run_times": {"this_property": ["Our DFT code, r²SCAN+rVV10 single point with Bader charges (8 atoms, 144 k-points): 37 s on 4 vCPUs (Intel Xeon)."]}}